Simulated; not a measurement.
{"formula": "InSbO4", "space_group": "P2_1/c", "property": "effective masses", "method": {"name": "r²SCAN without spin–orbit coupling or phonons, as the bare bands' conductivity masses, averaged over each edge's carriers at 300 K", "program": "The DFT code and BoltzTraP2 26.3.1", "known_error": "In our tests against HSE06 with spin–orbit coupling, r²SCAN's mean masses were 8% off for the electrons of 12 semiconductors and 13% off for the holes of nine, which were mostly too light."}, "notes": ["A carrier's mass is the harmonic mean over directions.", "The distance to the next band is the least at one k-point, among the states within 0.1 eV of the edge.", "The remaining notes are on the crystal's structure and ground state.", "The gap of an oxide of Zn, Cd, In or tetravalent Sn in r²SCAN is often half the real one."], "values": {"electron_mass_mₑ": 0.24, "electron_masses_by_direction_mₑ": {"at 28° from the normal to the ab plane": 0.21, "at 28° from a": 0.26, "along b": 0.27}, "electron_density_of_states_mass_mₑ": 0.24, "effective_density_of_conduction_states_at_300_K_per_cm3": 2.9e+18, "conduction_bottom_at": "Γ", "distance_to_the_next_conduction_band_eV": 4.8, "hole_mass_mₑ": 1.8, "hole_masses_by_direction_mₑ": {"at 10° from the normal to the ab plane": 1.4, "along b": 1.5, "at 10° from a": 3.5}, "hole_density_of_states_mass_mₑ": 1.8, "effective_density_of_valence_states_at_300_K_per_cm3": 6e+19, "valence_top_at": "Γ", "distance_to_the_next_valence_band_eV": 0.27}, "structure": {"cell": {"a": 5.754, "b": 4.802, "c": 5.691, "beta": 111.22}, "sites": [["In", "2a", 0, 0, 0], ["Sb", "2d", 0.5, 0, 0.5], ["O", "4e", 0.1712, 0.1714, 0.3686], ["O", "4e", 0.3631, 0.7141, 0.6737]], "relaxed_in": "r²SCAN", "starting_structure": "a calculated one from the Alexandria database"}, "ground_state": {"method": "r²SCAN", "program": "dft", "energy_above_hull_meV_per_atom": 0, "magnetic_order": "none"}, "run_times": {"this_property": ["r²SCAN single point with band energies (12 atoms, 64 k-points, bands at 108 k-points): 17 s on 4 vCPUs (AMD EPYC).", "r²SCAN single point with band energies, 4 runs (12 atoms, 64 k-points): from 6 s (bands at 197 k-points) to 8 s (bands at 320 k-points) on 16 vCPUs (AMD EPYC), summing to 29 s.", "BoltzTraP2, band interpolation and Boltzmann transport (12 atoms, 3 bands, 436 irreducible k-points): 6 s on 4 vCPUs (AMD EPYC).", "Together these used 9.3 vCPU-minutes."]}}